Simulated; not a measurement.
{"property": "binding of a point defect to a dislocation", "host": "SiC", "host_structure": "4H", "dislocation": "basal 90° Shockley partial", "burgers_vector": "1/3⟨1-100⟩, 1.78 Å long", "line": "⟨11-20⟩", "glide_plane": "(0001)", "core": "Si core", "form": "glide set, with the double-period reconstruction", "defect": "interstitial Na", "series": ["Interstitials at the basal 90° Shockley partial (Si core; double period) in 4H-SiC, by defect", "Interstitial Na at the dislocations of 4H-SiC, by dislocation"], "definition": "The defect's energy in the perfect crystal less that at its best place found at the core, each over the same cell without it, so that a positive value means attraction. The defect is defined by the atoms added and removed, and may take any shape. The main value has the Fermi level at the middle of each method's own gap, and on each side the charge that HSE06 makes stable there, among those found. The cores' own bands keep their filling.", "cell": "A periodic cell of 896 atoms, 12.3 Å long along the line, has two straight dislocations of opposite sign, joined by a ribbon of single Shockley stacking fault. Each lies 19 Å from the nearest other, and the cell was strained to cancel its mean stress, except along the line. The two cores are chemically unlike. One dislocation takes the defect.", "method": "Plane-wave PAW DFT in our DFT code, at 0 K, with no vibrations or spin–orbit coupling. Every run has a cutoff of 330 eV (the middle of its fade, and below the program's default for many elements) and Gaussian smearing of 0.01 eV. r²SCAN relaxed the structures, at its own lattice. The values in HSE06 and a dielectric-dependent r²SCAN hybrid (15.1% exact exchange, which is 1/ε∞ in r²SCAN) are single points on those. Each supercell's energy follows our DFT code's search for lower electronic states, magnetic ones included. The reference is a perfect supercell of 896 atoms with the same length along the line. Forces are under 0.02 eV/Å, at the k-point (¼, ¼, ¼). Charged cells have Kumagai and Oba's correction, with r²SCAN's static permittivity (a mean of 10.0), and the two cells are aligned by the potential at the atoms farthest from the cores. A charge counts only where our own test finds its carriers bound to the defect, and not spread through the cell or along a core. A carrier that only a hybrid's own relaxation would trap is missed.", "search": "At the core the learned potential PET-MAD made 96 relaxations, from unlike hollows and other places and from random leaps. At each charge of the main search another learned potential relaxed 76 starts. In 168 more in all, the interstitial had changed places with a near atom. DFT relaxed 15 structures: the lowest of those, and at other charges its own lowest and some with a bond opened. The perfect crystal was searched likewise, with 2 in DFT.", "known_errors": "This kind of calculation missed its small check against measurements. In Si, r²SCAN binds neutral O 44% and neutral B 90% more strongly than measured, and neutral Au 53% more weakly, though measurements average over sites. A weaker check of sites, mostly against images of nitride alloys, passed with 9 of 10: in eight cases in GaN, AlN and diamond (four from one experiment) r²SCAN puts the solute on the observed side of the core, as its size alone would, and in GaN it picks the dislocation that gathers more Al, but not the one that gathers more Mg. Binding energies in other hosts, and the charge levels, are unchecked. In 15 repeats, a cell with 1.8 times the atoms changed r²SCAN's binding by 0.025 eV (3%) on average, and by up to 0.08 eV (20%) for a charged dopant in GaAs. In 5, a longer line changed it by 0.016 eV (1%) on average. In 29 random cases, two searches from different seeds, one twice as wide and neither with exchanges of atoms, gave main values within 0.05 eV in 25. For a vacancy and an interstitial in SiC they differed by 0.6 and 0.7 eV (19 and 66%). In 6 cases the energy at some charge differed by over 0.1 eV, so the other charges and the levels are less sure. On 67 bindings in 14 semiconductors, r²SCAN in VASP differed by 0.024 eV (2%) on average, and at most by 0.18 eV (43%), for Cu in InP. That leaves out five in which VASP ended in another spin state, and those in which it gave no value. In 58 tests of r²SCAN, PBEsol and RPBE on small cells, these settings gave forces within 0.5% of those at 600 eV with the default cores.", "charge": {"at_the_core": 1, "in_the_perfect_crystal": 1}, "binding_energy_eV": {"r²SCAN": 1.92, "HSE06": 1.88, "dielectric-dependent r²SCAN hybrid": 1.92}, "agreement": "All find attraction. They span 0.04 eV, or 2% of their mean size.", "by_charge": {"+3": {"r²SCAN at the core": "4 C + 6 Si at 2.17–2.64 Å, 0.0 μB, but not stable while the clean core is neutral, so the core itself may hold these carriers", "r²SCAN in the perfect crystal": "not calculated"}, "+2": {"r²SCAN at the core": "4 C + 6 Si at 2.17–2.62 Å, 1.0 μB, but not stable while the clean core is neutral, so the core itself may hold these carriers", "r²SCAN in the perfect crystal": "not calculated"}, "+1": {"r²SCAN at the core": "4 C + 6 Si at 2.17–2.62 Å, 0.0 μB", "r²SCAN in the perfect crystal": "6 C + 6 Si at 2.09–2.48 Å, 0.0 μB", "binding_eV": {"r²SCAN": 1.92, "HSE06": 1.88}}, "0": {"r²SCAN at the core": "leaves electrons in a band", "r²SCAN in the perfect crystal": "leaves electrons in a band"}, "−1": {"r²SCAN at the core": "leaves electrons in a band", "r²SCAN in the perfect crystal": "not calculated"}}, "charge_levels": {"about": "Transitions between the charges that count, in eV above the perfect crystal's valence edge, so with no shallow, hydrogen-like ones. HSE06 has only the charges that r²SCAN makes stable in or near its gap, at the core or in the crystal. The core's are given only within the window in which the clean core stays neutral, as judged by the clean array's bands and by opening a bond to trap two carriers.", "r²SCAN": {"crystal's_gap": 2.61, "in_the_perfect_crystal": "none found", "window": [0.48, 2.4], "at_the_core": "none found", "binding_eV_with_the_Fermi_level_at_the_window's_ends": [1.92, 1.92]}, "HSE06": {"crystal's_gap": 3.14, "in_the_perfect_crystal": "none found", "window": [0.6, 2.91], "at_the_core": "none found", "binding_eV_with_the_Fermi_level_at_the_window's_ends": [1.88, 1.88]}}, "by_place": {"about": "r²SCAN's binding at each unlike place that it relaxed, with the charge +1 there and in the perfect crystal.", "columns": ["x from the core's middle (Å)", "y", "the clean site's volume (% over the crystal's)", "nearest atoms", "binding (eV)"], "rows": [[1.2, -0.8, 5.0, "4 C + 6 Si at 2.17–2.62 Å", 1.92], [-1.2, -0.6, 7.9, "4 C + 5 Si at 2.12–2.59 Å", 1.52], [-1.5, -1.0, 6.7, "5 Si + 5 C at 2.18–2.67 Å", 1.04], [0.9, -3.5, 7.1, "6 C + 6 Si at 2.12–2.55 Å", 0.89]]}, "structures_in_r²SCAN": {"about": "Of the main states. Atoms are given in Å from the guest, with z along the line, and at the core y normal to (0001). The crystal's nearest neighbours are 1.89 Å apart. An interstitial's clean site is the six nearest atoms of the clean cell. A Löwdin charge depends on its basis, and suits only a comparison of the two places.", "clean_core": {"period_ang": 6.16, "in_6.16_ang_of_line": {"rings_of_3_4_5_or_7_atoms": {"5": 4, "7": 8}, "atoms_without_their_four_usual_neighbours": {"Si bonded to 3 C and 1 Si": 4}}, "shortest_and_longest_bonds_ang": {"Si–C": [1.83, 2.04], "Si–Si": [2.33, 2.33]}, "least_and_greatest_bond_angle_deg": [94, 134]}, "at_the_core": {"ang_from_the_core's_middle": 1.4, "side": "away from the extra half-plane (stretched)", "clean_site's_Voronoi_volume_percent_over_the_crystal's": 5.0, "electron's_potential_energy_at_the_clean_site_over_the_far_atoms'_eV": -0.12, "nearest_atoms": "4 C + 6 Si at 2.17–2.62 Å", "host_atoms_that_moved_over_0.3_bonds": 0, "Lowdin_charge_e": 0.8, "moment_added_to_the_cell_muB": 0.0, "charge_correction_eV": 0.07, "atoms": ["Na 0.00 0.00 0.00", "C 2.05 0.67 0.24", "C -0.56 0.68 2.05", "C -1.85 0.66 -1.06", "Si 1.86 -1.31 0.28", "C 0.72 -1.78 -1.26", "Si -1.49 -1.24 -1.26", "Si -1.65 1.52 0.75", "Si 1.39 1.49 -1.42", "Si -1.05 -1.22 1.97", "Si 1.29 1.32 1.86", "C 0.79 -1.85 1.83", "C -2.14 -1.79 0.40", "Si -0.81 1.46 -2.39"]}, "in_the_perfect_crystal": {"nearest_atoms": "6 C + 6 Si at 2.09–2.48 Å", "host_atoms_that_moved_over_0.3_bonds": 0, "Lowdin_charge_e": 0.82, "moment_added_to_the_cell_muB": 0.0, "charge_correction_eV": 0.07, "atoms": ["Na 0.00 0.00 0.00", "C 1.84 0.99 0.00", "C -0.92 0.99 1.59", "C -0.92 0.99 -1.59", "Si -0.98 -1.01 1.68", "Si -0.98 -1.01 -1.68", "Si 1.95 -1.01 0.00", "C 0.89 -1.56 1.54", "C 0.89 -1.56 -1.54", "C -1.79 -1.56 0.00", "Si 0.92 1.65 1.60", "Si 0.92 1.65 -1.60", "Si -1.85 1.65 0.00"]}}, "run_times": ["r²SCAN relaxation of the host alone in the dipole's cell, with a search for lower electronic states, in our DFT code (896 atoms): 516 s on 32 vCPUs (AMD EPYC).", "a search of a defect's sites and shapes, with the learned potential PET-MAD, 2 runs (896 atoms): 270 to 433 s each on 16 vCPUs (Intel Xeon).", "r²SCAN relaxation of the defect in the dipole's cell, with a search for lower electronic states, in our DFT code, 4 runs (897 atoms): 618 to 2,226 s each on 32 vCPUs (AMD EPYC, Intel Xeon).", "relaxations with a learned potential, and not DFT, 13 runs (897 atoms): 12 to 31 s each on one shared H100.", "r²SCAN relaxation of the defect in the dipole's cell, with a search for lower electronic states, in our DFT code, 11 runs (897 atoms): 35 to 108 s each on one H100.", "HSE06 single point of the defect in the dipole's cell, with a search for lower electronic states, in our DFT code, 3 runs (897 atoms): 63 to 66 s each on one H100.", "HSE06 single point of the host alone in the dipole's cell, with a search for lower electronic states, in our DFT code (896 atoms): 58 s on one H200.", "r²SCAN relaxation of carriers that the clean core traps, in the dipole's cell, with a search for lower electronic states, in our DFT code, 2 runs (896 atoms): 600 to 648 s each on 32 vCPUs (AMD EPYC).", "HSE06 single point of carriers that the clean core traps, in the dipole's cell, with a search for lower electronic states, in our DFT code (896 atoms): 62 s on one H200.", "dielectric-dependent r²SCAN hybrid single point of the defect in the dipole's cell, with a search for lower electronic states, in our DFT code (897 atoms): 88 s on one H100.", "dielectric-dependent r²SCAN hybrid single point of the host alone in the dipole's cell, with a search for lower electronic states, in our DFT code (896 atoms): 86 s on one H100.", "r²SCAN relaxation of the host alone in the perfect supercell, with a search for lower electronic states, in our DFT code (896 atoms): 455 s on 32 vCPUs (AMD EPYC).", "r²SCAN relaxation of the defect in the perfect supercell, with a search for lower electronic states, in our DFT code (897 atoms): 2,515 s on 32 vCPUs (Intel Xeon).", "r²SCAN relaxation of the defect in the perfect supercell, with a search for lower electronic states, in our DFT code (897 atoms): 68 s on one H100.", "HSE06 single point of the defect in the perfect supercell, with a search for lower electronic states, in our DFT code (897 atoms): 64 s on one H100.", "HSE06 single point of the host alone in the perfect supercell, with a search for lower electronic states, in our DFT code (896 atoms): 61 s on one H200.", "dielectric-dependent r²SCAN hybrid single point of the defect in the perfect supercell, with a search for lower electronic states, in our DFT code (897 atoms): 89 s on one H100.", "dielectric-dependent r²SCAN hybrid single point of the host alone in the perfect supercell, with a search for lower electronic states, in our DFT code (896 atoms): 88 s on one H100."]}